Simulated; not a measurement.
{"formula": "V2MoFe", "space_group": "P4/mmm", "property": "magnetic ground state among collinear orders", "method": {"name": "r²SCAN", "program": "dft", "known_error": "On metals of V to Ni other than oxides and halides in our tests, it told rightly whether a magnet has a net moment or is an antiferromagnet in 82 of 96, made strong magnets' net moments 14% too large on average, and gave moments to 13 of 22 that have no magnetic order. Its competing phases and elements may have used any of our builds. Put on one zero, their energies agreed within 0.13 meV per atom in nine of ten, but about one magnetic run in fifty ended in another state."}, "notes": ["The moments are spins alone, and a site's is that within a sphere whose radius is about 0.4 of its atom's shortest bond.", "The polarisation is averaged over about 0.1 eV.", "Moments that are too large can reverse the polarisation's sign, as they do in iron.", "r²SCAN puts the magnetic metals Cr, Fe and Co too low in energy beside many of their compounds, so one that has been made can seem unstable, most of all where that element is among its competing phases.", "In our tests r²SCAN made most magnetic metals' net moments too large, a few by over half. A weak moment can be several times too large, and even a large one may not be real."], "caution": "Some of these results are doubtful; see the notes after them.", "values": {"magnetic_order": "ferrimagnetic", "kind_of_order_is_decided_in_this_method": true, "net_moment_μB_per_formula_unit": 0.61, "magnetisation_T": 0.13, "site_moments_μB": {"V": -0.95, "Mo": 0.47, "Fe": 2.43}, "spin_polarisation_at_fermi_level_percent": 15, "list_of_orders": [{"order": "the ground state's order (spins opposed in all of the Fe–V pairs at 2.59 Å, none of the V–V pairs at 3.01 Å, none of the Fe–Fe pairs at 3.03 Å and none at 5.91 Å)", "energy_meV_per_magnetic_atom": 0}, {"order": "spins opposed in all of the Fe–V pairs at 2.59 Å, all of the V–V pairs at 3.01 Å, none of the Fe–Fe pairs at 3.03 Å and all at 5.91 Å", "energy_meV_per_magnetic_atom": 21}, {"order": "spins opposed in half of the Fe–Fe pairs at 3.03 Å and all at 5.91 Å (no moment on V and 1.9 μB on Fe)", "energy_meV_per_magnetic_atom": 89}]}, "structure": {"cell": {"a": 3.028, "c": 5.908}, "sites": [["V", "2g", 0, 0, 0.2547], ["Mo", "1c", 0.5, 0.5, 0], ["Fe", "1d", 0.5, 0.5, 0.5]], "relaxed_in": "r²SCAN", "starting_structure": "a calculated one from the Alexandria database"}, "ground_state": {"method": "r²SCAN", "program": "dft", "energy_above_hull_meV_per_atom": 45}, "notes_on_the_results": {"notes": ["By their coarse meshes of k-points, the list's energies can be several meV off.", "Another structure of this formula, one built by analogy with a form of V₂CrFe, in space group Fm-3m, lies 13 meV per atom below the crystal.", "Spins are opposed in all of the Fe–V pairs at 2.59 Å and in none of the V–V pairs at 2.90 Å.", "This is the lowest state found from 15 collinear starts. The list's distances and energies, per V or Fe atom, are from rougher runs with fewer k-points, on the structure relaxed from parallel spins. Some spins of a parallel start turned over by themselves, so there is no relaxed parallel state to compare with. The list leaves out further states, from +93 up."]}}